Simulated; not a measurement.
{"formula": "U3Si", "space_group": "I4/mcm", "property": "relaxed structure and ground state", "method": {"name": "RPBE", "program": "dft", "in_general": "The crystal is relaxed with density functional theory in a plane-wave PAW code, using RPBE, a GGA functional, with spin. DFT starts from a learned potential's guess (PET-MAD or PET-OMat) where that lies near the starting structure, and from the starting structure too where the guess goes far. A few collinear magnetic orders are tried wherever a moment survives, and the relaxation keeps the starting symmetry unless such an order lowers it. All this is at 0 K, for perfectly ordered crystals, without zero-point energy, spin–orbit coupling, a Hubbard U or long-range dispersion forces.", "caveats": ["Spin–orbit coupling, which is left out, splits the 5f bands of uranium, and DFT can miss strong correlation in them, so the real states at the Fermi level may be quite different."]}, "notes": ["Uranium has no stable isotope, so this crystal is radioactive."], "values": {"volume_Å3_per_atom": 19.57, "density_g_per_cm3": 15.75, "formation_energy_eV_per_atom": -0.255, "band_gap_eV": 0.0, "magnetic_order": "none"}, "structure": {"cell": {"a": 6.045, "c": 8.566}, "sites": [["U", "4b", 0, 0.5, 0.25], ["U", "8h", 0.2224, 0.7224, 0], ["Si", "4a", 0, 0, 0.25]], "relaxed_in": "RPBE", "starting_structure": "a measured one from the Crystallography Open Database", "before_relaxation": {"space_group": "I4/mcm", "cell": {"a": 6.033, "c": 8.69}, "sites": [["U", "4b", 0, 0.5, 0.25], ["U", "8h", 0.226, 0.726, 0], ["Si", "4a", 0, 0, 0.25]]}}, "measured": ["Measured at an unlisted temperature: a = 6.033 Å and c = 8.690 Å (Kimmel and Nadiv, Acta Crystallographica B 31, 1351, 1975; COD 2106537). The relaxed volume is 1.0% smaller. In the measured cell, the relaxed fractional coordinates put every atom within 0.04 Å of its measured place."], "notes_on_the_results": {"notes": ["Relaxed U₃Si: space group I4/mcm, 8 atoms in the primitive cell, 19.57 Å³ per atom, 15.75 g/cm³", "Neighbours: U1 has 8 U (4 at 2.86 and 4 at 3.20 Å) and 4 Si at 3.02 Å [cuboctahedron]. U2 has 8 U (2 at 2.86, 4 at 3.04 and 2 at 3.20 Å) and 4 Si at 3.03 Å [cuboctahedron]. Si has 12 U (4 at 3.02 and 8 at 3.03 Å) [cuboctahedron].", "Formation energy: −0.255 eV per atom, from α-U (space group Cmcm) and Si (space group Fd-3m).", "Magnetism: no moments. No lower state came from starting with parallel or opposed spins.", "Band gap (RPBE): none, so it is a metal. The density of states at the Fermi level, averaged over about 0.1 eV, is 2.21 per eV per atom. Spin–orbit coupling, which is left out, splits the 5f bands of uranium, and DFT can miss strong correlation in them, so the real states at the Fermi level may be quite different."]}, "run_times": {"this_calculation": ["RPBE single point, 12 runs: from 8 s (8 atoms, 200 k-points, light settings) to 4.5 min (16 atoms, 100 k-points, spin-polarised, light settings) on 4 vCPUs, summing to 16 min.", "RPBE relaxation (8 atoms, 7×7×7 k-mesh, 7 steps): 72 s on 4 vCPUs (Intel Xeon).", "RPBE single point with band energies (8 atoms, 7×7×7 k-mesh, bands at 145 k-points): 13 s on 4 vCPUs (AMD EPYC).", "Together these used 69 vCPU-minutes."]}}